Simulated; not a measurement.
{"formula": "KSi2P3", "space_group": "C2/c", "property": "surface energy and band edges", "of": {"face": "(0 0 1)", "termination": "P, with K at 0.09 Å beneath it as cut"}, "method": {"name": "r²SCAN on a slab, with HSE06 for the band edges that are marked so", "program": "dft", "known_error": "In our tests on ten faces, ionisation energies were on average 0.4 eV off in HSE06 and 0.8 in r²SCAN, and up to 1.1 and 1.7 too low (MgO), and seven faces' affinities 0.3 and 0.4 eV off on average, and up to 0.9 and 1.2; the surface energy is untested."}, "notes": ["The cut breaks 15.5 K–P (3.29 to 3.30 Å) bonds per nm², for the two new faces together.", "The slab is bare and stoichiometric. A learned potential (PET-OMat) chose its cut and starting positions, from which r²SCAN relaxed it, with its middle held. A reconstruction may have been missed.", "The remaining notes are on the crystal's structure and ground state.", "The gap in r²SCAN is typically 20 to 30% too narrow, by our tests."], "values": {"surface_energy_J_per_m2": 0.31, "ionisation_energy_eV": 4.48, "electron_affinity_eV": 3.26, "ionisation_energy_hse06_eV": 4.8, "electron_affinity_hse06_eV": 3.12, "gap_at_face_eV": 1.23, "tensile_surface_stress_averaged_over_directions_N_per_m": 0.3, "outer_atoms_move_out_from_slab_middle_A": {"P": 0.05}}, "structure": {"cell": {"a": 10.17, "b": 10.169, "c": 21.15, "beta": 96.91}, "sites": [["K", "8f", 0.0791, 0.1877, 0.0678], ["K", "8f", 0.1703, 0.4371, 0.432], ["Si", "4e", 0, 0.0605, 0.25], ["Si", "4e", 0, 0.5643, 0.25], ["Si", "8f", 0.0311, 0.1876, 0.874], ["Si", "8f", 0.2191, 0.4376, 0.6265], ["Si", "8f", 0.2481, 0.1876, 0.75], ["P", "8f", 0.0786, 0.3129, 0.5637], ["P", "8f", 0.1019, 0.4306, 0.185], ["P", "8f", 0.1155, 0.0554, 0.6838], ["P", "8f", 0.1345, 0.1942, 0.3151], ["P", "8f", 0.1487, 0.3197, 0.8162], ["P", "8f", 0.1719, 0.0624, 0.9364]], "relaxed_in": "r²SCAN", "starting_structure": "a measured one from the Crystallography Open Database", "slab": {"atoms": 96, "thickness_A": 42.0, "surface_cell": {"a": 7.19, "b": 7.19, "gamma": 90.0}}}, "ground_state": {"method": "r²SCAN", "program": "dft", "energy_above_hull_meV_per_atom": 0, "magnetic_order": "none"}, "run_times": {"this_property": ["The learned potential PET-OMat, first guess at the structure, which DFT may not use (48 atoms): 9 s on 4 vCPUs (AMD EPYC).", "The learned potential PET-OMat, screening and relaxations of candidate slabs, 4 runs: from 3.0 min (at most 128 atoms, 1 face) to 9.4 min (at most 200 atoms, 6 faces) on 16 vCPUs (AMD EPYC), summing to 22 min.", "r²SCAN relaxation in a fixed cell, 9 runs (cell with vacuum): from 44 s (48 atoms, 9 k-points, 4 steps) to 7.9 min (144 atoms, 12 k-points, 12 steps) on 16 vCPUs, summing to 26 min.", "r²SCAN single point, 16 runs: from 14 s (48 atoms, 18 k-points) to 5.6 min (144 atoms, 24 k-points, cell with vacuum) on 16 vCPUs (Intel Xeon), summing to 25 min.", "r²SCAN single point with band energies, 6 runs: from 9 s (48 atoms, 9 k-points, bands at 1 k-point) to 11 min (144 atoms, 24 k-points, bands at 11 k-points, cell with vacuum) on 16 vCPUs (Intel Xeon), summing to 23 min.", "HSE06 single point with band energies (48 atoms, 9 k-points, bands at 1 k-point): 41 s on 32 vCPUs (Intel Xeon).", "HSE06 single point, 4 runs (cell with vacuum): from 58 s (48 atoms, 4 k-points) to 5.8 min (96 atoms, 3 k-points) on 16 vCPUs (Intel Xeon), summing to 17 min.", "Together these used 31 vCPU-hours.", "These runs were for 4 cuts of its faces together."]}}